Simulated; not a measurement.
{"formula": "Ca2Pd7ZnP3", "space_group": "I-4m2", "property": "orbital make-up of the electronic states", "method": {"name": "r²SCAN, with Löwdin's projections of the states", "program": "our DFT code", "known_error": "In our tests on 61 crystals, our DFT code and VASP agreed within 0.05 eV on a centre and 1 point on a share nine times in ten, but another choice of orbitals often changes a share by 10 to 60% of itself, and typically moves a centre by 0.1 eV, or by 0.3 for an early metal's d and 0.7 for a metal's p."}, "notes": ["Our DFT code projects the states on free atoms' orbitals, made orthogonal by Löwdin's method, and our own script averages over energy, so counts and shares are approximate.", "A shell's centre is the mean energy of the middle 80% of its filled states, over all its element's atoms, and its marks are the means around their 10% and 90% points. Its count includes its share of the bonds, so a formally empty shell has one too.", "In our tests against measurement (in arXiv:1505.05245 and arXiv:2007.11150), r²SCAN put the d states of Zn and Cd 1.6 to 3.2 eV too high.", "Energies are from the Fermi level, and states are counted down to −12 eV, or −17 for Zn 3d and P 3p. A shell may have gaps between its marks, so its centre is a mean and needn't be a level. Weight in a distant band can pull a mark far out, and the centre too.", "Densities of states are of both spins, and are converged to about 5%, except beside narrow peaks and in dips. Those at the Fermi level are averaged over about 0.1 eV, so beside a steep edge they take in its tail.", "The rest of the states lies in shells that aren't named, such as most elements' outer s, or in no orbital, as between the atoms. Most metals' empty p shells aren't projected on, so their neighbours' counts and shares take in part of that weight.", "The empty d shell of Ca is projected on for the shares, and not for the counts.", "The d shell of Ca is wide enough to take in part of the neighbours' states, so its weight at the Fermi level can be too high."], "structure": {"cell": {"a": 4.089, "c": 25.966}, "sites": [["Ca", "4e", 0, 0, 0.337], ["Pd", "2a", 0, 0, 0], ["Pd", "4e", 0, 0, 0.2092], ["Pd", "4f", 0, 0.5, 0.0704], ["Pd", "4f", 0, 0.5, 0.5714], ["Zn", "2b", 0, 0, 0.5], ["P", "2c", 0, 0.5, 0.25], ["P", "4e", 0, 0, 0.1198]], "relaxed_in": "r²SCAN", "starting_structure": "a calculated one, made by putting other elements into a structure from the Materials Project or the Crystallography Open Database and relaxing it with the learned potential PET-OMat"}, "values": {"filled_shells": {"Pd 4d": {"electrons_per_atom": 9.3, "centre_eV": -3.3, "lower_mark_eV": -5.5, "upper_mark_eV": -1.4}, "Zn 3d": {"electrons_per_atom": 10.0, "centre_eV": -7.04, "lower_mark_eV": -7.1, "upper_mark_eV": -6.5}, "P 3p": {"electrons_per_atom": 3.9, "centre_eV": -4.02, "lower_mark_eV": -6.1, "upper_mark_eV": -0.6}}, "states_at_the_fermi_level_per_eV_per_atom": 0.32, "mean_states_per_eV_per_atom_in_ranges_from_the_fermi_level": {"−1.5 to 0 eV": 0.57, "−0.3 to 0 eV": 0.36, "0 to 0.3 eV": 0.34, "0 to 1.5 eV": 0.3}, "shares_at_the_fermi_level_percent": {"Pd 4d": 48, "P 3p": 32, "Ca 3d": 7, "the rest": 13}, "states_at_the_fermi_level_per_eV_per_atom_of_its_element": {"Ca 3d": 0.15, "Pd 4d": 0.28, "Zn 3d": 0.004, "P 3p": 0.44}}, "ground_state": {"method": "r²SCAN", "program": "our DFT code", "energy_above_hull_meV_per_atom": 0, "magnetic_order": "none"}, "notes_on_the_results": {"notes": ["Within 1.5 eV of the Fermi level the density of states, per eV and atom and averaged over about 0.1 eV, is highest (0.90) at −1.30 eV. Within 1.5 eV of the Fermi level it is lowest (0.23) at +1.15 eV."]}, "run_times": {"this_property": ["Our DFT code, r²SCAN single point with density of states, 2 runs (13 atoms, 9×9×9 k-mesh, 16×16×16 k-mesh for the density of states): 99 s to 1.8 min each on 16 vCPUs (AMD EPYC).", "Of these, the runs added for the analysis of the shells (methods run: r²SCAN) used 26 vCPU-minutes.", "Of these, the runs added for the analysis of the Fermi level (methods run: r²SCAN) used 28 vCPU-minutes.", "A calculation may also rest on runs that weren't added for it."]}}